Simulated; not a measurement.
{"formula": "ZrOS", "space_group": "P2_13", "property": "point defect", "of": {"defect": "F on S's site"}, "method": {"name": "DD-RSH-CAM supercell at one k-point, with the atoms held where r²SCAN left them after a search in PBEsol, and corrected for its size", "program": "VASP 6.6.1, with our DFT code for the band gap and the permittivities, and pydefect 0.10.1 for the correction", "known_error": "Seventeen donors' levels were 0.19 eV from measured ones on average, but the six deeper than 0.1 eV were 0.4 off and the worst 1.7."}, "notes": ["Charges from +1 to −1 were calculated, in a supercell of 48 atoms whose images lie 9.9 Å apart. There, at one mean-value k-point, away from Γ, VASP relaxed eleven defect structures with PBEsol, and then, with r²SCAN, the best at each charge that the defect held. A relaxation stops, often at its first step in the second functional, once it is predicted to gain under 4 meV more in the first or 8 meV in the second, and that gain is counted. One that runs out of steps may have up to 50 meV left. The size correction (after Kumagai and Oba) uses a static permittivity of 16.9.", "Only the nearest neighbours are listed, so longer bonds may be left out.", "A shallow level's depth isn't the hybrid's own, since the model takes its mass and permittivity from the study in r²SCAN.", "The remaining notes are on the crystal's structure and ground state.", "The gap in r²SCAN is typically 20 to 30% too narrow, by our tests."], "caution": "Some of these results are doubtful; see the notes after them.", "structure": {"cell": {"a": 5.723}, "sites": [["Zr", "4a", 0.3213, 0.3213, 0.3213], ["O", "4a", 0.905, 0.905, 0.905], ["S", "4a", 0.5821, 0.5821, 0.5821]], "relaxed_in": "r²SCAN", "starting_structure": "a measured one from the Crystallography Open Database"}, "values": {"host_band_gap_eV": 3.84, "stable_charges": [1, 0], "transition_levels": [{"charges": "+1/0", "above_valence_band_eV": 3.79, "below_conduction_band_eV": 0.05, "kind": "shallow donor"}]}, "ground_state": {"method": "r²SCAN", "program": "our DFT code", "energy_above_hull_meV_per_atom": 0, "magnetic_order": "none"}, "notes_on_the_results": {"notes": ["VASP then ran DD-RSH-CAM on two of the defect's structures and on the perfect cell, with the atoms held. Those are the states that were stable in r²SCAN or might become so, and the hybrid hasn't tested any other charge. The valence-band top is the perfect cell's highest level, moved by r²SCAN's step from its k-point to the true top, and the gap of 3.8 eV is DD-RSH-CAM's by our DFT code. DD-RSH-CAM's share of exact exchange falls from 100% at short range to 14% at long range, which is the inverse of the crystal's electronic permittivity, and is half way between at 0.3 Å. Where a band edge is made of d levels whose shell isn't full, DD-RSH-CAM's gap can be far too wide: by 1 to 3 eV in the monoxides from MnO to NiO (Liu et al., 2020, J. Phys.: Condens. Matter 32, 015502). In our tests it is 0.7 eV too wide in TiO₂, whose shell is empty, and in LiCoO₂, whose cobalt has no moment, it is 6.5 eV where HSE06 gives 4.2.", "As the Fermi level rises through the gap, the defect's charge goes from +1 to 0. (+1/0) is shallow: no deeper state of its electron was found, and a hydrogen-like model with a calculated band mass of 1 free-electron masses binds it by roughly 0.048 eV. No negative state was found to be stable in the gap.", "Counting from the valence-band top, the study from r²SCAN's energies, in HSE06's gap of 3.5 eV, has (+1/0) shallow, about 0.048 eV from the conduction-band bottom by a hydrogen-like model.", "At a charge of +1, it has 3 Zr at 2.16 to 2.88 Å and 5 O at 2.54 to 3.12 Å, where S had 4 Zr at 2.59 to 2.74 Å and 6 O at 2.97 to 3.11 Å (of which 1 Zr is now 3.04 Å away and 1 O is now 3.38 Å away), and lies 0.5 Å off the site.", "In DD-RSH-CAM some of the charge is in a band at a charge of 0, so that state is left out.", "At a charge of −1 the extra electrons spread widely from each of the search's usual starting structures that settled in PBEsol, whose conduction band lies too low. So four distorted starting structures were relaxed again at a k-point where that band lies 0.38 eV higher. None gave a settled structure with those electrons localised in the gap. A DX centre isn't ruled out.", "These further numbers aren't settled. A state at a charge of 0 isn't counted, since some of the charge is in a band. If it is counted, then by DD-RSH-CAM's own states, at +1 and 0, (+1/0) lies 0.31 eV below the conduction-band bottom. The energy of so spread an electron depends on the cell. At its one k-point, the perfect crystal's lowest empty level lies 0.17 eV above the conduction-band bottom, and the electron gains up to 0.29 eV by exchange with itself.", "The remaining notes are on the crystal's structure and ground state.", "An estimate puts this formula's other structure higher. It rests on a stored DFT result in our DFT code's r²SCAN+rVV10, shifted by a fit to the scale of our DFT code's r²SCAN. Only the shift depends on a structure that a learned potential relaxed."]}, "run_times": {"this_property": ["Our DFT code, r²SCAN DFPT permittivity and Born charges with their ground state (12 atoms, 54 k-points, further k-points of its own for the field's response): 19 s on 4 vCPUs (AMD EPYC).", "Our DFT code, RPA@r²SCAN dielectric matrix at one q-point with its ground state (12 atoms, 4 k-points, 782 empty bands, 150 eV screening cutoff): 12 s on 16 vCPUs (AMD EPYC).", "Our DFT code, DD-RSH-CAM single point (12 atoms, 54 k-points): 26 s on 16 vCPUs (AMD EPYC).", "Our DFT code, DD-RSH-CAM's screened stand-in single point with band energies (12 atoms, 54 k-points, bands at 3 k-points): 52 s on 16 vCPUs (AMD EPYC).", "Our DFT code, r²SCAN single point (12 atoms, 54 k-points): 7 s on 4 vCPUs (AMD EPYC).", "Our DFT code, HSE06 single point with band energies (12 atoms, 54 k-points, bands at 3 k-points): 35 s on 16 vCPUs (AMD EPYC).", "Our DFT code, r²SCAN single point with band energies (12 atoms, 5×5×5 k-mesh, bands at 4 k-points): 8 s on 4 vCPUs (AMD EPYC).", "Our DFT code, r²SCAN DFPT Γ-point phonons, permittivity and Born charges with their ground state (12 atoms, 54 k-points, further k-points of its own for the field's response): 15 s on 16 vCPUs (AMD EPYC).", "pydefect, finite-size charge corrections, 18 runs: 2 to 4 s each on 4 vCPUs (Intel Xeon), summing to 41 s.", "Its runs, timed or not, include those on the perfect crystal, and the semilocal search for the defect's structures."]}}